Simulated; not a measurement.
{"formula": "Ni2FeSe3", "space_group": "P2_1/m", "property": "relaxed structure and formation energy", "method": {"name": "r²SCAN+rVV10", "program": "dft", "known_error": "On layered crystals in our tests, it missed measured formation enthalpies by 0.08 eV per atom and volumes by 1.9% on average. Its competing phases and elements may have used any of our builds. Put on one zero, their energies agreed within 0.13 meV per atom in nine of ten, but about one magnetic run in fifty ended in another state."}, "notes": ["A learned potential took the relaxation's first steps, and DFT finished it. No distortion of lower symmetry was looked for, except any that an order of spins or orbitals brings, so the crystal may be unstable against one.", "The hull is built from a list of measured and predicted phases of these elements, in the same method. Most of those were relaxed by a learned potential and then loosely by DFT, which in a few left the potential's cell as it was.", "In our tests the cohesive energies of 22 transition metals missed by 0.4 eV per atom on average, and a compound carries its elements' errors in proportion.", "The states at the Fermi level are averaged over about 0.1 eV.", "A label such as Ni1 counts that element's sites, in the structure's order.", "The formation energy is relative to ferromagnetic fcc Ni, ferromagnetic bcc Fe and trigonal Se.", "Our list of phases has no other structure of this formula, so none was compared.", "Without a U, r²SCAN+rVV10 can turn an insulating sulfide or selenide with moments into a metal, as r²SCAN did GaV₄S₈ in our tests, though most such metals had no gap in HSE06 either.", "r²SCAN+rVV10 can give a metal moments that are too large, or that the real one lacks, and can choose the wrong order."], "values": {"formation_energy_eV_per_atom": -0.284, "energy_above_hull_meV_per_atom": 83, "cohesive_energy_eV_per_atom": 4.09, "band_gap_eV": 0.0, "states_at_fermi_level_per_eV_per_atom": 0.58, "unenhanced_sommerfeld_coefficient_mJ_per_K2_per_mol_of_atoms": 1.37, "density_g_per_cm3": 6.33, "volume_Å3_per_atom": 17.93, "magnetic_order": "ferrimagnetic", "kind_of_order_is_decided_in_this_method": true, "net_moment_μB_per_formula_unit": 2.43, "dimensions_of_bonding": 2, "is_polar": false, "nearest_neighbours_Å": {"Ni–Se": 2.32, "Fe–Se": 2.39}, "neighbours": {"Ni1": "4 Se (3 at 2.32 and 1 at 2.47 Å), 2 Ni at 2.47 Å and 3 Fe (1 at 2.61 and 2 at 2.66 Å) [NiSe₄ tetrahedron, angles 99 to 118°]", "Ni2": "4 Se (2 at 2.32, 1 at 2.33 and 1 at 2.36 Å), 2 Ni at 2.55 Å and 2 Fe at 2.69 Å [NiSe₄ tetrahedron, angles 99 to 115°]", "Fe": "5 Se (1 at 2.39, 2 at 2.51 and 2 at 2.65 Å) and 5 Ni (1 at 2.61, 2 at 2.66 and 2 at 2.69 Å)", "Se1": "3 Ni (2 at 2.32 and 1 at 2.36 Å) and 1 Fe at 2.39 Å", "Se2": "3 Ni (2 at 2.32 and 1 at 2.47 Å) and 2 Fe at 2.65 Å", "Se3": "2 Ni at 2.32 and 2.33 Å and 2 Fe at 2.51 Å"}, "shortest_distances_of_other_pairs_Å": {"Fe–Fe": 3.52}, "lowest_mixture_of_other_formulas": [{"formula": "NiSe", "space_group": "P6_3/mmc", "share_of_atoms": 0.667, "formation_energy_eV_per_atom": -0.36, "structure_is_from": "the Materials Project"}, {"formula": "FeSe", "space_group": "P4/nmm", "share_of_atoms": 0.333, "formation_energy_eV_per_atom": -0.382, "structure_is_from": "the Materials Project"}], "energy_above_that_mixture_meV_per_atom": 83}, "structure": {"cell": {"a": 6.745, "b": 3.524, "c": 9.28, "beta": 102.71}, "sites": [["Ni", "2e", 0.0565, 0.25, 0.4246], ["Ni", "2e", 0.5976, 0.25, 0.0869], ["Fe", "2e", 0.219, 0.25, 0.7077], ["Se", "2e", 0.5705, 0.25, 0.8286], ["Se", "2e", 0.7231, 0.25, 0.4925], ["Se", "2e", 0.9502, 0.25, 0.1694]], "relaxed_in": "r²SCAN+rVV10", "before_relaxation": {"source": "a calculated one from the Alexandria database", "space_group": "P2_1/m", "cell": {"a": 6.885, "b": 3.491, "c": 9.611, "beta": 105.15}, "sites": [["Ni", "2e", 0.0596, 0.25, 0.4291], ["Ni", "2e", 0.6017, 0.25, 0.0887], ["Fe", "2e", 0.2205, 0.25, 0.7059], ["Se", "2e", 0.5701, 0.25, 0.8344], ["Se", "2e", 0.7164, 0.25, 0.4782], ["Se", "2e", 0.9507, 0.25, 0.1796]]}}, "notes_on_the_results": {"notes": ["Through its 4 Se, Ni1 shares edges with 2 Ni and 3 Fe, and corners with 3 Ni (Ni–Se–Ni 99 to 114°) and 2 Fe. Through its 4 Se, Ni2 shares edges with 2 Ni and 2 Fe, and corners with 3 Ni (Ni–Se–Ni 99 to 114°) and 1 Fe. Through its 5 Se, Fe shares edges with 5 Ni and 2 Fe, and corners with 3 Ni.", "The strongest bonds, judged by their lengths, form layers, and the shortest contact between those is Se–Se at 3.49 Å."]}, "run_times": {"relaxation_and_ground_state": ["The learned potential PET-OMat, first guess at the structure, which DFT may not use (12 atoms): 11 s on 4 vCPUs (Intel Xeon).", "r²SCAN+rVV10 single point (12 atoms, 48 k-points, spin-polarised): 73 s on 4 vCPUs (AMD EPYC).", "r²SCAN+rVV10 relaxation, 9 runs (spin-polarised): from 42 s (12 atoms, 168 k-points, 7 steps) to 2.4 min (24 atoms, 240 k-points, 3 steps) on 16 vCPUs (AMD EPYC), summing to 14 min.", "r²SCAN+rVV10 single point (12 atoms, 144 k-points, light settings): 15 s on 4 vCPUs (AMD EPYC).", "r²SCAN+rVV10 single point, 36 runs (spin-polarised, light settings): from 8 s (12 atoms, 144 k-points) to 38 s (24 atoms, 72 k-points) on 16 vCPUs, summing to 14 min.", "r²SCAN+rVV10 single point with band energies (12 atoms, 480 k-points, bands at 306 k-points, spin-polarised): 65 s on 16 vCPUs (AMD EPYC).", "Together these used 7.8 vCPU-hours."]}}